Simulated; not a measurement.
{"formula": "Sr2IrIn3", "space_group": "P6_3/mmc", "property": "electric field gradients and quadrupole couplings", "method": {"name": "r²SCAN", "program": "dft", "known_error": "These runs use's own PAW data, which differ from the ground state's."}, "notes": ["The gradients are for atoms at rest. Vzz is the tensor's principal value of largest size. A coupling is the size of eQVzz/h, for the isotope's tabulated quadrupole moment Q (Stone, IAEA, INDC(NDS)-0833, 2021).", "Spin–orbit coupling is left out, which can move the gradients at and beside Ir and In. In our tests it moved some heavy elements' by next to nothing, and Bi's in Bi₂Se₃ by over half."], "caution": "Some of these results are doubtful; see the notes after them.", "values": {"sites": {"Sr": {"Vzz_1e21_V_per_m2": 4.46, "asymmetry": 0.0, "isotope": "87Sr", "quadrupole_coupling_size_MHz": 32.9, "highest_NQR_line_MHz": 5.48}, "Ir": {"Vzz_1e21_V_per_m2": -3.7, "asymmetry": 0.0, "Vzz_axis": "along c", "isotope": "191Ir", "quadrupole_coupling_size_MHz": 73.0, "highest_NQR_line_MHz": 36.5}, "In": {"Vzz_1e21_V_per_m2": -13.5, "asymmetry": 0.12, "isotope": "115In", "quadrupole_coupling_size_MHz": 252, "highest_NQR_line_MHz": 41.9}}}, "structure": {"cell": {"a": 6.096, "c": 9.36}, "sites": [["Sr", "4f", "1/3", "2/3", 0.0527], ["Ir", "2a", 0, 0, 0], ["In", "6h", 0.8396, 0.6792, 0.25]], "relaxed_in": "r²SCAN", "starting_structure": "a guess, made by putting other elements into a known structure and scaling its cell"}, "ground_state": {"method": "r²SCAN", "program": "dft", "energy_above_hull_meV_per_atom": 58, "magnetic_order": "none"}, "notes_on_the_results": {"notes": ["At Ir, a coarser mesh of k-points changes the gradient by 20%.", "By Löwdin's projections in the DFT code, Ir's d orbitals hold 8.14 electrons, and dxy + dx²−y² − (dxz + dyz)/2 − dz² is +0.13, with z along the axis of Vzz. These counts move charge from anions to cations, so they compare only between sites with like neighbours, and to about 0.03 electron. A positive imbalance makes Vzz more positive, but uneven p orbitals, which aren't counted, often outweigh it.", "The gradient at Ir is less sure than the known error says.", "At Sr and In, a coarser mesh of k-points may change the gradient by up to a quarter, or by 0.04 × 10²¹ V/m² where it is small."]}, "run_times": {"this_property": ["r²SCAN single point with electric field gradients (12 atoms, 847 k-points): 72 s on 4 vCPUs (Intel Xeon).", "r²SCAN single point with electric field gradients on a coarser k-mesh as a check (12 atoms, 384 k-points): 26 s on 4 vCPUs (Intel Xeon).", "r²SCAN single point (12 atoms, 384 k-points): 24 s on 4 vCPUs (AMD EPYC).", "Together these used 8.1 vCPU-minutes."]}}